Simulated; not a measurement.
{"formula": "Bi3InMo2O12", "space_group": "C2/c", "property": "point defect", "of": {"defect": "F on O's site", "site": ["O", "8f", 0.0516, 0.2921, 0.5255]}, "method": {"name": "HSE06 supercell at one k-point, with the atoms held where r²SCAN left them after a search in PBEsol, and corrected for its size", "program": "VASP 6.6.1, with our DFT code for the band gap and the permittivities, and pydefect 0.10.1 for the correction"}, "notes": ["Only the nearest neighbours are listed, so longer bonds may be left out.", "In such a compound of Bi and Mo, HSE06's gap may be too wide as well as too narrow, and the levels' depths err with it.", "The remaining notes are on the crystal's structure and ground state.", "With spin–orbit coupling a gap in r²SCAN is usually too narrow, so it needn't be nearer the real one than the gap without."], "caution": "The crystal's structure or ground state is in some doubt; see the notes after the results.", "structure": {"cell": {"a": 17.058, "b": 11.62, "c": 5.37, "beta": 104.87}, "sites": [["Bi", "4e", 0, 0.1601, 0.25], ["Bi", "8f", 0.1563, 0.3822, 0.4352], ["In", "4e", 0, 0.5937, 0.25], ["Mo", "8f", 0.1683, 0.1276, 0.9274], ["O", "8f", 0.0516, 0.2921, 0.5255], ["O", "8f", 0.0854, 0.477, 0.0869], ["O", "8f", 0.0957, 0.0428, 0.7197], ["O", "8f", 0.1159, 0.2146, 0.118], ["O", "8f", 0.2163, 0.2126, 0.7381], ["O", "8f", 0.2466, 0.045, 0.1326]], "relaxed_in": "r²SCAN", "starting_structure": "a guess, made by putting other elements into another crystal's structure, and relaxing or resizing it with learned potentials"}, "values": {"host_band_gap_eV": 3.96, "stable_charges": [1, 0], "further_charges_may_be_stable": true, "transition_levels": [{"charges": "+1/0", "above_valence_band_eV": 3.25, "below_conduction_band_eV": 0.7}]}, "ground_state": {"method": "r²SCAN", "program": "our DFT code", "energy_above_hull_meV_per_atom": 0, "magnetic_order": "none"}, "notes_on_the_results": {"notes": ["Charges from +1 to −1 were calculated, in a supercell of 72 atoms whose images lie 10.6 Å apart. There, at one mean-value k-point, away from Γ, VASP relaxed 13 defect structures with PBEsol, and then, with r²SCAN, the best at each charge that the defect held. A relaxation stops, often at its first step in the second functional, once it is predicted to gain under 4 meV more in the first or 8 meV in the second, and that gain is counted. One that runs out of steps may have up to 50 meV left. The size correction (after Kumagai and Oba) uses a static permittivity of 21 to 27 by axis. Of three sites it is on the one that is lowest at a charge of +1, by 0.13 and 0.58 eV in PBEsol. Its other charges were started only there, and on another site its levels may differ. Of the six sites that O has, only three were calculated.", "VASP then ran HSE06 on three of the defect's structures and on the perfect cell, with the atoms held. Those are the states that were stable in r²SCAN or might become so, and the hybrid hasn't tested any other charge. The valence-band top is the perfect cell's highest level, moved by r²SCAN's step from its k-point to the true top, and the gap of 4.0 eV is HSE06's by our DFT code. These values leave out spin–orbit coupling, which narrows the ground state's gap by 0.15 eV.", "As the Fermi level rises through the gap, the defect's charge goes from +1 to 0. (+1/0) lies 3.25 eV above the valence-band top and 0.70 eV below the conduction-band bottom. No negative state was found to be stable in the gap (but no starting structure put a second electron into the first one's distortion).", "Counting from the valence-band top, the study from r²SCAN's energies, in the same gap, has (+1/0) at 2.94 eV. That study's energy at a charge of 0 isn't plain r²SCAN's, whose self-interaction tends to spread a carrier. The trapped electron's energy is taken from its orbital, as calculated in the same structure without that carrier.", "At a charge of +1, it has 1 In at 2.18 Å and 2 Bi at 2.41 to 2.50 Å, where O had 1 In at 2.13 Å and 2 Bi at 2.16 to 2.23 Å. At a charge of 0, with one unpaired electron and 81% of the atoms' spin on one Mo, it has 1 In at 2.16 Å and 2 Bi at 2.51 to 2.54 Å, where O had 1 In at 2.13 Å and 2 Bi at 2.16 to 2.23 Å.", "With self-interaction taken out, the study in r²SCAN traps an electron 1.01 eV from the conduction-band bottom, at a charge of 0. Methods can differ by half an eV or more on such a carrier, even on one structure.", "At a charge of −1 the extra electrons spread widely from each of the search's usual starting structures that settled in PBEsol, whose conduction band lies too low. So four distorted starting structures were relaxed again at a k-point where that band lies 0.13 eV higher. The lowest structure that kept those electrons localised was relaxed in r²SCAN at the usual k-point, and kept them there too.", "The remaining notes are on the crystal's structure and ground state.", "The ground state's band edges weren't searched for again with spin–orbit coupling, so its gap with that may be too wide.", "Without spin–orbit coupling, a wide gap in r²SCAN of an oxide of Bi is typically within about 10% of the measured edge of absorption."], "on_the_method": {"known_error": "Twenty donors' levels were 0.13 eV from measured ones on average, but the eight deeper than 0.1 eV were 0.3 off and the worst 1.2."}}, "run_times": {"this_property": ["Our DFT code, r²SCAN single point (36 atoms, 24 k-points): 15 s on 4 vCPUs (AMD EPYC).", "Our DFT code, r²SCAN single point (36 atoms, 105 k-points): 13 s on 16 vCPUs (AMD EPYC).", "Our DFT code, HSE06 single point with band energies (36 atoms, 12 k-points, bands at 4 k-points): 4.5 min on 16 vCPUs (Intel Xeon).", "Our DFT code, r²SCAN single point with band energies (36 atoms, 45 k-points, bands at 4 k-points): 21 s on 16 vCPUs (Intel Xeon).", "Our DFT code, r²SCAN DFPT Γ-point phonons, permittivity and Born charges with their ground state (36 atoms, 24 k-points, further k-points of its own for the field's response): 4.0 min on 16 vCPUs (Intel Xeon).", "pydefect, finite-size charge corrections, 20 runs: 2 to 3 s each on 4 vCPUs, summing to 44 s.", "Its runs, timed or not, include those on the perfect crystal, and the semilocal search for the defect's structures."]}}